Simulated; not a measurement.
{"film": "amorphous GeSe₂", "gas": "CH₄", "method": "Plane-wave PAW DFT in VASP 6.6.1, at Γ, in fixed periodic cells with one neutral molecule or atom of the gas. The learned potential PET-MAD-S 1.6, with D3, proposed the sites and paths, and chose the optimiser's steps. Any structure here was then relaxed on r²SCAN+rVV10's own forces, with a cutoff of 400 eV and VASP's standard PAW datasets for most non-metals. Those settings also gave the vibrations, and leave multiple bonds such as N₂'s about 1% too long. Energies are single points at those structures, with more accurate datasets and a cutoff of 600 eV, in r²SCAN+rVV10, rev-vdW-DF2, PBE0-D3(BJ) and r²SCAN. The last lacks long-range dispersion, and any of them may prefer another site or path than the first's. Spin is assumed to be absent. Energies have no zero-point or thermal term, unless they say so.", "cells": "The film is modelled by 6 periodic cells, with no surface, which were chosen from 10 for a low energy and a wide gap. First a learned NEP potential quenched them from the melt at a median of about 0.5 K/ps under 0.3 GPa, and the learned PET-MAD-S 1.6 annealed those. r²SCAN, in an earlier build of our DFT code, then aged each by keeping whichever of over 100 local disturbances lowered it, and r²SCAN+rVV10 relaxed it to zero stress. This case tried 5 of them, with their atoms relaxed again in VASP.", "check_against_measurements": "This case has no verdict of its own. r²SCAN+rVV10's medians, with zero-point energy, were compared with measurements by marks that were set beforehand. For He, Ne, H₂, O₂, Ar and N₂ in plain, melt-quenched amorphous SiO₂ they're 0.07 eV from silica glass's heats of solution on average, and five bind too strongly. That passes the mark of 0.1 eV, but is 64% of their mean size, so it shows little more than that they're small. SiO₂ of ordinary density that was built by bond switching does the same.", "known_errors": "These are in r²SCAN+rVV10, with percentages of the values' mean size. A case's cells scatter by 0.12 eV (33%) on average, as a standard deviation, so a median of five is itself rough. In cells of 22 films, nearly all of light elements, eight k-points, relaxing at the final settings, or single points in a second code (our DFT code) each moved the value by at most 0.006 eV (under 2%) on average, as did eight copies of the cell with one molecule, in the learned potential. A harder search from another seed found a site more than 0.05 eV lower in 1 of 30 cells, by 0.38 eV (57% of that one).", "film_alone": {"atoms_in_a_cell": {"Ge": 34, "Se": 68}, "density_g_per_cm3": 4.17, "median_gap_at_Γ_eV": {"r²SCAN+rVV10": 1.17, "rev-vdW-DF2": 0.94, "PBE0-D3(BJ)": 2.36, "r²SCAN": 1.17}}, "definitions": "A cell's energy of solution is that of moving one molecule or atom from the vacuum to the lowest site found in that cell, and is negative where it binds. The gas has to stay whole, with no new covalent bond, though it may bind to a metal's ion, and H₂O, NH₃, HF and H₂ to any cation. The potential relaxed it from dozens of starts in each cell, and r²SCAN+rVV10 from the lowest few of those. A real film also has rare sites that cells so small lack, which could hold the first of a gas more tightly. The gas's vibrations are harmonic, with the film held. One whose force constant is negative or under 0.05 eV/Å² is listed as soft, and is raised to that wherever it's used. The film's strain energy is that of its atoms as they stand, with the gas taken away, minus the relaxed film's. Two of the film's atoms count as bonded up to 0.33 Å beyond their covalent radii's sum, but not a metal to a metal, Si or Ge, nor two cations that only share an edge. A bond is listed as broken or made only if their distance also changes by more than 0.5 Å.", "cells_with_a_value": 5, "free_gas_in_r²SCAN+rVV10": {"bonds_Å": [1.09, 1.09, 1.09, 1.09], "wavenumbers_per_cm": [1320, 1320, 1320, 1560, 1560, 3020, 3140, 3140, 3150]}, "median_energy_of_solution_eV": {"r²SCAN+rVV10": -0.24, "rev-vdW-DF2": -0.24, "PBE0-D3(BJ)": -0.3, "r²SCAN": 0.01}, "methods_with_dispersion_agree": {"on_the_sign": true, "spread_eV": 0.06, "as_a_percent_of_r²SCAN+rVV10's": 25}, "r²SCAN+rVV10's_median_with_the_gas's_zero-point_energy_eV": -0.2, "by_cell": {"cell 1": {"energy_above_the_free_gas_eV": {"r²SCAN+rVV10": -0.24, "rev-vdW-DF2": -0.24, "PBE0-D3(BJ)": -0.3, "r²SCAN": 0.01}, "r²SCAN+rVV10": {"zero-point_energy_above_the_free_gas's_eV": 0.04, "gas's_wavenumbers_per_cm": [90, 100, 120, 140, 190, 250, 1300, 1300, 1310, 1530, 1530, 2990, 3110, 3120, 3130], "gas's_bonds_Å": [1.091, 1.093, 1.093, 1.093], "nearest_contacts_Å": "H···Se 2.99, H···Se 3.13, H···Se 3.15, H···Se 3.18, H···Se 3.21, H···Se 3.31", "gas's_Bader_charge": -0.03, "from_its_centre_to_the_untouched_film's_nearest_atom_Å": 1.9, "film's_largest_move_Å": "Se 2.05", "film's_strain_energy_eV": 0.02, "film's_bonds_changed": "none", "gas's_atoms_from_its_centre_Å": "C 0.00 0.00 0.00; H -0.09 -0.95 0.53; H 1.06 0.25 -0.12; H -0.49 0.79 0.58; H -0.47 -0.07 -0.98", "film's_atoms_within_4_Å_of_that_centre": "Se 1.22 1.40 2.95; Se -3.49 -0.21 0.20; Se 0.39 -2.95 -1.86; Se -0.38 3.63 -0.78; Se -2.04 2.60 -2.12"}}, "cell 2": {"energy_above_the_free_gas_eV": {"r²SCAN+rVV10": -0.29, "rev-vdW-DF2": -0.3, "PBE0-D3(BJ)": -0.33, "r²SCAN": -0.05}, "r²SCAN+rVV10": {"zero-point_energy_above_the_free_gas's_eV": 0.03, "gas's_wavenumbers_per_cm": [80, 100, 110, 130, 170, 210, 1300, 1300, 1310, 1530, 1530, 2980, 3110, 3120, 3120], "gas's_bonds_Å": [1.092, 1.093, 1.093, 1.093], "nearest_contacts_Å": "H···Se 2.98, H···Se 3.07, H···Se 3.14, H···Se 3.18, H···Se 3.27, H···Se 3.36", "gas's_Bader_charge": -0.04, "from_its_centre_to_the_untouched_film's_nearest_atom_Å": 3.45, "film's_largest_move_Å": "Se 0.16", "film's_strain_energy_eV": 0.01, "film's_bonds_changed": "none", "gas's_atoms_from_its_centre_Å": "C 0.00 0.00 0.00; H 1.06 0.22 0.12; H -0.35 0.34 -0.98; H -0.56 0.50 0.79; H -0.16 -1.08 0.08", "film's_atoms_within_4_Å_of_that_centre": "Se 1.44 -2.02 2.52; Se 0.12 3.47 -0.75; Se -3.31 -1.48 0.87; Se 2.59 1.85 -2.10; Se -0.09 -3.79 -1.15; Se -3.31 2.18 -0.48"}}, "cell 3": {"energy_above_the_free_gas_eV": {"r²SCAN+rVV10": -0.3, "rev-vdW-DF2": -0.3, "PBE0-D3(BJ)": -0.34, "r²SCAN": -0.06}, "r²SCAN+rVV10": {"zero-point_energy_above_the_free_gas's_eV": 0.03, "gas's_wavenumbers_per_cm": ["soft", 80, 100, 120, 140, 180, 1300, 1300, 1310, 1530, 1530, 2990, 3120, 3120, 3130], "gas's_bonds_Å": [1.092, 1.092, 1.093, 1.093], "nearest_contacts_Å": "H···Se 3.09, H···Se 3.09, H···Se 3.16, H···Se 3.22, H···Se 3.34, H···Se 3.49", "gas's_Bader_charge": -0.04, "from_its_centre_to_the_untouched_film's_nearest_atom_Å": 3.61, "film's_largest_move_Å": "Se 0.09", "film's_strain_energy_eV": 0.0, "film's_bonds_changed": "none", "gas's_atoms_from_its_centre_Å": "C 0.00 0.00 0.00; H -0.60 -0.33 0.85; H 1.03 -0.33 0.14; H -0.03 1.09 -0.06; H -0.41 -0.43 -0.92", "film's_atoms_within_4_Å_of_that_centre": "Se -0.68 1.63 3.24; Se 0.09 -3.82 0.15; Se 1.24 -2.09 -3.04; Se 1.76 1.69 -3.09; Se -3.89 0.54 -0.37"}}, "cell 4": {"energy_above_the_free_gas_eV": {"r²SCAN+rVV10": -0.23, "rev-vdW-DF2": -0.21, "PBE0-D3(BJ)": -0.3, "r²SCAN": 0.04}, "r²SCAN+rVV10": {"zero-point_energy_above_the_free_gas's_eV": 0.05, "gas's_wavenumbers_per_cm": [100, 130, 160, 170, 210, 250, 1300, 1300, 1310, 1530, 1530, 2990, 3110, 3120, 3130], "gas's_bonds_Å": [1.091, 1.093, 1.093, 1.093], "nearest_contacts_Å": "H···Se 2.88, H···Se 3.02, H···Ge 3.03, H···Se 3.11, H···Se 3.12, H···Se 3.14", "gas's_Bader_charge": -0.05, "from_its_centre_to_the_untouched_film's_nearest_atom_Å": 3.27, "film's_largest_move_Å": "Se 0.16", "film's_strain_energy_eV": 0.04, "film's_bonds_changed": "none", "gas's_atoms_from_its_centre_Å": "C 0.00 0.00 0.00; H -0.78 -0.23 0.73; H 0.74 0.66 0.46; H -0.45 0.48 -0.87; H 0.49 -0.93 -0.31", "film's_atoms_within_4_Å_of_that_centre": "Se -2.45 -2.08 -1.16; Se 1.85 -1.50 2.63; Se 2.52 2.53 -0.83; Se 1.72 -0.22 -3.30; Se -0.80 3.72 0.12; Ge -1.72 1.42 3.09; Ge 1.42 2.14 -2.91; Se 0.55 2.49 3.01; Se -3.48 1.82 -0.50"}}, "cell 5": {"energy_above_the_free_gas_eV": {"r²SCAN+rVV10": -0.21, "rev-vdW-DF2": -0.2, "PBE0-D3(BJ)": -0.27, "r²SCAN": 0.03}, "r²SCAN+rVV10": {"zero-point_energy_above_the_free_gas's_eV": 0.04, "gas's_wavenumbers_per_cm": ["soft", 90, 110, 180, 210, 220, 1300, 1300, 1310, 1530, 1540, 3000, 3110, 3130, 3140], "gas's_bonds_Å": [1.091, 1.091, 1.093, 1.094], "nearest_contacts_Å": "H···Se 2.87, H···Se 2.95, H···Se 2.99, H···Se 3.10, H···Se 3.12, H···Se 3.21", "gas's_Bader_charge": -0.05, "from_its_centre_to_the_untouched_film's_nearest_atom_Å": 3.43, "film's_largest_move_Å": "Se 0.24", "film's_strain_energy_eV": 0.02, "film's_bonds_changed": "none", "gas's_atoms_from_its_centre_Å": "C 0.00 0.00 0.00; H 0.61 -0.79 0.43; H 0.27 0.15 -1.05; H 0.16 0.93 0.55; H -1.05 -0.27 0.07", "film's_atoms_within_4_Å_of_that_centre": "Se 3.51 0.17 -0.15; Se 0.37 -2.11 -2.82; Se -2.79 2.17 -0.82; Se -1.25 0.55 3.41; Se 1.91 1.73 2.78; Se -3.01 -2.06 -1.31"}}}, "notes_on_the_results": {"doubts": ["At cell 1's lowest site, the film has settled 0.18 eV below its first form, even with the gas taken out, so that energy counts from the settled film."]}, "run_times": ["r²SCAN+rVV10 relaxation and vibrations of the free gas, in VASP (5 atoms): 632 s on 16 vCPUs (Intel Xeon).", "single points in r²SCAN+rVV10, then rev-vdW-DF2, then r²SCAN, then PBE0-D3(BJ), in VASP, 17 runs (5 to 107 atoms): 166 to 8,931 s each on 16 vCPUs (AMD EPYC, Intel Xeon).", "r²SCAN+rVV10 relaxation of the film alone, in VASP, 12 runs (102 atoms): 829 to 3,060 s each on 16 vCPUs (AMD EPYC, Intel Xeon).", "the search for sites and paths with the learned potential PET-MAD-S 1.6, 5 runs (107 atoms): 2,160 to 9,360 s each on 16 vCPUs (AMD EPYC, Intel Xeon).", "r²SCAN+rVV10 relaxation of the gas at a site, in VASP, 20 runs (107 atoms): 516 to 1,645 s each on 16 vCPUs (AMD EPYC, Intel Xeon).", "r²SCAN+rVV10 search for the saddle at a top, in VASP, 33 runs (107 atoms): 1,024 to 5,501 s each on 16 vCPUs (AMD EPYC, Intel Xeon).", "r²SCAN+rVV10 relaxations from both sides of the highest top, in VASP, 5 runs (107 atoms): 3,075 to 9,919 s each on 16 vCPUs (AMD EPYC, Intel Xeon).", "single points in r²SCAN+rVV10, in VASP, 10 runs (102 atoms): 711 to 1,184 s each on 16 vCPUs (AMD EPYC, Intel Xeon).", "r²SCAN+rVV10 vibrations of the gas in the held film, in VASP, 10 runs (107 atoms): 4,878 to 9,377 s each on 16 vCPUs (AMD EPYC, Intel Xeon)."]}